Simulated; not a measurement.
{"formula": "GdScS3", "space_group": "Pnma", "property": "altermagnetism and spin splitting", "method": {"name": "r²SCAN", "program": "dft", "known_error": "Its classing of a given order agreed with a second analysis for all 137 antiferromagnets in our tests, so it is as sure as the calculated order and structure."}, "notes": ["These values belong to the calculated collinear order, which may well not be the real one, and another order would have others.", "The remaining notes are on the crystal's structure and ground state.", "The gap in r²SCAN is typically 20 to 30% too narrow, by our tests.", "r²SCAN can choose the wrong magnetic order, or give one to a crystal that really has none."], "caution": "Some of these results are doubtful; see the notes after them.", "structure": {"cell": {"a": 7.055, "b": 9.525, "c": 6.418}, "sites": [["Gd", "4c", 0.0993, 0.25, 0.4611], ["Sc", "4a", 0, 0, 0], ["S", "4c", 0.4549, 0.25, 0.6396], ["S", "8d", 0.1855, 0.5681, 0.6769]], "relaxed_in": "r²SCAN", "starting_structure": "a measured one from the Crystallography Open Database"}, "values": {"is_altermagnet": false, "largest_spin_moment_within_a_sphere_μB": 6.97, "best_other_order_less_best_altermagnet_meV_per_magnetic_atom": -0.1}, "ground_state": {"method": "r²SCAN", "program": "dft", "energy_above_hull_meV_per_atom": 0, "magnetic_order": "antiferromagnetic", "kind_of_order_is_decided_in_this_method": false}, "notes_on_the_results": {"notes": ["In the calculated order, spins are parallel out to 4.45 Å, and opposed in all of the Gd–Gd pairs at 4.99 Å and in none at 5.12 Å. The real crystal's pattern can be another.", "It isn't an altermagnet, since an inversion takes one spin's atoms to the other's, which makes the two spins' bands the same at every k-point. Of the orders that were searched, the best altermagnet lies within 0.5 meV per Gd of it, which is too close to rank. That compares the best order of each sort on the structure and k-points of the search's rougher runs, and so leaves out what each gains by relaxing.", "The remaining notes are on the crystal's structure and ground state.", "The magnetic order is undecided, since the lowest states are too close to rank with confidence.", "The gap depends on the order: in r²SCAN and on the same k-points, another state, with a net moment of 3.5 μB per formula unit, has a gap that is 0.07 eV narrower."]}}